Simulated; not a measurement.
{"formula": "TaRu3", "space_group": "P6_3/mmc", "property": "orbital make-up of the electronic states", "method": {"name": "r²SCAN, with Löwdin's projections of the states", "program": "our DFT code", "known_error": "In our tests on 61 crystals, our DFT code and VASP agreed within 0.05 eV on a centre and 1 point on a share nine times in ten, but another choice of orbitals often changes a share by 10 to 60% of itself, and typically moves a centre by 0.1 eV, or by 0.3 for an early metal's d and 0.7 for a metal's p."}, "notes": ["Our DFT code projects the states on free atoms' orbitals, made orthogonal by Löwdin's method, and our own script averages over energy, so counts and shares are approximate.", "A shell's centre is the mean energy of the middle 80% of its filled states, over all its element's atoms, and its marks are the means around their 10% and 90% points. Its count includes its share of the bonds, so a formally empty shell has one too.", "Energies are from the Fermi level, and states are counted down to −12 eV, or −17 for Ta 5d. A shell may have gaps between its marks, so its centre is a mean and needn't be a level. Weight in a distant band can pull a mark far out, and the centre too.", "Densities of states are of both spins, and are converged to about 5%, except beside narrow peaks and in dips. Those at the Fermi level are averaged over about 0.1 eV, so beside a steep edge they take in its tail.", "The rest of the states lies in shells that aren't named, such as most elements' outer s, or in no orbital, as between the atoms. Most metals' empty p shells aren't projected on, so their neighbours' counts and shares take in part of that weight.", "These states are calculated without spin–orbit coupling, which would split Ta 5d."], "caution": "The crystal's structure or ground state is in some doubt; see the notes after the results.", "structure": {"cell": {"a": 5.554, "c": 4.35}, "sites": [["Ta", "2c", "1/3", "2/3", 0.25], ["Ru", "6h", 0.8336, 0.6672, 0.25]], "relaxed_in": "r²SCAN", "starting_structure": "a calculated one from the Materials Project"}, "values": {"filled_shells": {"Ta 5d": {"electrons_per_atom": 3.7, "centre_eV": -2.92, "lower_mark_eV": -5.2, "upper_mark_eV": -0.7}, "Ru 4d": {"electrons_per_atom": 7.2, "centre_eV": -2.7, "lower_mark_eV": -5.0, "upper_mark_eV": -0.6}}, "states_at_the_fermi_level_per_eV_per_atom": 1.21, "mean_states_per_eV_per_atom_in_ranges_from_the_fermi_level": {"−1.5 to 0 eV": 1.29, "−0.3 to 0 eV": 1.14, "0 to 0.3 eV": 1.13, "0 to 1.5 eV": 0.66}, "shares_at_the_fermi_level_percent": {"Ru 4d": 77, "Ta 5d": 14, "the rest": 9}, "states_at_the_fermi_level_per_eV_per_atom_of_its_element": {"Ta 5d": 0.68, "Ru 4d": 1.24}}, "ground_state": {"method": "r²SCAN", "program": "our DFT code", "energy_above_hull_meV_per_atom": 76, "magnetic_order": "none"}, "notes_on_the_results": {"notes": ["Within 1.5 eV of the Fermi level the density of states, per eV and atom and averaged over about 0.1 eV, is highest (1.73) at −1.40 eV. It stays above half of that from −2.58 to +0.42 eV. Within 1.5 eV of the Fermi level it is lowest (0.42) at +1.00 eV.", "The remaining notes are on the crystal's structure and ground state.", "Another structure of this formula, one from the Materials Project in space group Pm-3m, lies 11 meV per atom below the crystal."]}, "run_times": {"this_property": ["Our DFT code, r²SCAN single point with density of states (8 atoms, 8×8×8 k-mesh, 2,940-point k-mesh for the density of states): 22 s on 4 vCPUs (AMD EPYC)."]}}